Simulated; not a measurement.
{"formula": "Y2Cu(SO4)2(TeO3)2", "space_group": "P-1", "property": "vacancy", "of": {"defect": "Cu vacancy", "charge": 0}, "method": {"name": "r²SCAN supercell, relaxed in a fixed cell", "program": "dft", "known_error": "In 25 pure metals the vacancy's energy was 0.3 eV from the measured one on average and up to 1.1 eV off, and five vacancies other than O's in compounds with a gap were 0.2 to 1.1 eV too low; no alloy or metallic compound was checked, and of magnetic compounds only two oxides, whose O vacancies were 0.3 and 0.9 eV too high."}, "notes": ["It is in an antiferromagnetic supercell of 126 atoms that repeats every 11.9 Å.", "In the compound the chemical potential of Cu is at most its element's, and wherever it is lower, the vacancy costs less by as much.", "Only the neutral defect was calculated, though in a crystal with a gap a charged one may cost less.", "The values leave out spin–orbit coupling.", "The remaining notes are on the crystal's structure and ground state.", "r²SCAN can choose the wrong magnetic order, or give one to a crystal that really has none."], "caution": "Some of these results are doubtful; see the notes after them.", "values": {"formation_energy_with_its_atom_put_in_its_element_eV": 3.13, "the_same_with_no_atom_moved_eV": 4.62, "element_as": "fcc Cu (space group Fm-3m)", "change_of_net_moment_muB": null}, "structure": {"cell": {"a": 5.162, "b": 7.847, "c": 8.132, "alpha": 62.34, "beta": 74.11, "gamma": 85.26}, "sites": [["Y", "2i", 0.0673, 0.2505, 0.5206], ["Cu", "1a", 0, 0, 0], ["Te", "2i", 0.4925, 0.7279, 0.1528], ["S", "2i", 0.2568, 0.7461, 0.7507], ["O", "2i", 0.1477, 0.5842, 0.7391], ["O", "2i", 0.1415, 0.7436, 0.937], ["O", "2i", 0.1773, 0.9212, 0.5935], ["O", "2i", 0.2528, 0.928, 0.1562], ["O", "2i", 0.2542, 0.56, 0.3885], ["O", "2i", 0.2705, 0.1864, 0.7568], ["O", "2i", 0.4473, 0.2606, 0.2861]], "relaxed_in": "r²SCAN", "starting_structure": "a measured one from the Crystallography Open Database"}, "ground_state": {"method": "r²SCAN", "program": "dft", "energy_above_hull_meV_per_atom": 0, "magnetic_order": "antiferromagnetic"}, "notes_on_the_results": {"notes": ["Relaxing moves the nearest atoms: 6 O by between 0.03 Å inwards and 0.35 Å outwards.", "It has a net moment of 1.71 μB. This cell's electrons don't divide between the spins in whole numbers, as a lone defect's would, so its moment is unsure. The crystal's gap in r²SCAN is 1.69 eV, and the vacancy leaves 5.0 empty states in it, about 1.2 eV above the valence band, and 2.0 holes in the valence band or near it. Electrons or holes crowd the band of so small a cell, and an estimate of that, 0.29 eV, has been taken off the energy. Even so, the vacancy's energy can lie 0.5 eV from a lone one's.", "Many real oxides, nitrides and halides trap a hole on one or two anions beside a cation's vacancy, and a functional without exact exchange tends to spread it. So such a vacancy's empty levels may lie much deeper in the gap, and nothing here shows that it is a shallow acceptor.", "A learned potential (PET-OMat) gave DFT its first guess, and found no other low minimum by pushing the atoms around this vacancy. From the undistorted crystal, DFT reached the same energy. Four further starting structures for DFT had a new bond between two of the vacancy's anions. Those gave no clearly lower form. Also relaxed: the same site from a starting structure with bonded anions, 1.77 eV higher (its largest move is O's 0.78 Å and its shortest new contact is O–O at 1.47 Å); the same site from a starting structure with bonded anions, 1.88 eV higher (its largest move is O's 0.88 Å and its shortest new contact is O–O at 1.47 Å).", "The remaining notes are on the crystal's structure and ground state.", "Without a U, the gap in r²SCAN of a compound with moments on an open d shell can be several times too narrow."]}, "run_times": {"this_property": ["The learned potential PET-OMat, relaxations of a supercell with a vacancy (125 atoms, 1 defect position): 3.7 min on 16 vCPUs (AMD EPYC).", "r²SCAN relaxation in a fixed cell, 7 runs (8 k-points, spin-polarised): from 79 s (126 atoms, 6 steps) to 12 min (125 atoms, 12 steps) on 16 vCPUs, summing to 32 min.", "r²SCAN single point, 8 runs (spin-polarised): from 20 s (42 atoms, 36 k-points) to 2.3 min (125 atoms, 8 k-points) on 16 vCPUs, summing to 8.7 min.", "Together these used 12 vCPU-hours.", "Its runs, timed or not, include those on the perfect crystal, but not any shared ones behind its element's energy."]}}